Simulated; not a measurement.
{"formula": "BaSiO3", "space_group": "R-3m", "property": "point defect", "of": {"defect": "Co on Si's site", "site": ["Si", "6c", 0, 0, 0.3806]}, "method": {"name": "HSE06 supercell at one k-point, with the atoms held where r²SCAN left them after a search in PBEsol, and corrected for its size", "program": "VASP 6.6.1, with our DFT code for the band gap and the permittivities, and pydefect 0.10.1 for the correction", "known_error": "Twelve levels of V to Ni in five semiconductors, none an oxide or halide, lay 0.2 eV too near the valence band on average and up to 0.75."}, "notes": ["VASP then ran HSE06 on four of the defect's structures and on the perfect cell, with the atoms held. Those are the states that were stable in r²SCAN or might become so, with any other spin that lay lowest in PBEsol but that neither of the two could hold, and the hybrid hasn't tested any other charge. The valence-band top is the perfect cell's highest level, moved by r²SCAN's step from its k-point to the true top, and the gap of 5.3 eV is HSE06's by our DFT code.", "Where Co has a partly filled d or f shell, its levels are less sure, since its structures and spins come from semilocal functionals, and a hybrid too can misplace such a shell.", "Only the nearest neighbours are listed, so longer bonds may be left out.", "The remaining notes are on the crystal's structure and ground state.", "A real form can lie above another if it is made at high pressure or temperature. DFT can also misrank two forms, as r²SCAN puts rutile above anatase, and hcp Co above bcc.", "The gap in r²SCAN is typically 20 to 30% too narrow, by our tests."], "caution": "Some of these results are doubtful; see the notes after them.", "values": {"host_band_gap_eV": 5.31, "stable_charges": [0, -1, -2, -3], "transition_levels": [{"charges": "0/-1", "above_valence_band_eV": 0.42, "below_conduction_band_eV": 4.89}, {"charges": "-1/-2", "above_valence_band_eV": 1.89, "below_conduction_band_eV": 3.42}, {"charges": "-2/-3", "above_valence_band_eV": 4.77, "below_conduction_band_eV": 0.54}]}, "structure": {"cell": {"a": 5.552, "c": 19.967}, "sites": [["Ba", "3a", 0, 0, 0], ["Ba", "6c", 0, 0, 0.2135], ["Si", "3b", 0, 0, 0.5], ["Si", "6c", 0, 0, 0.3806], ["O", "9e", 0.5, 0, 0], ["O", "18h", 0.1413, 0.8587, 0.5583]], "relaxed_in": "r²SCAN", "starting_structure": "a calculated one from the Materials Project"}, "ground_state": {"method": "r²SCAN", "program": "our DFT code", "energy_above_hull_meV_per_atom": 256, "magnetic_order": "none"}, "notes_on_the_results": {"notes": ["Charges from +3 to −3 were calculated, in a supercell of 90 atoms whose images lie 10.8 Å apart. There, at one mean-value k-point, away from Γ, VASP relaxed 34 defect structures with PBEsol, and then, with r²SCAN, the best at each charge that the defect held. A relaxation stops, often at its first step in the second functional, once it is predicted to gain under 4 meV more in the first or 8 meV in the second, and that gain is counted. One that runs out of steps may have up to 50 meV left. The size correction (after Kumagai and Oba) uses a static permittivity of 17 to 27 by axis. Of two sites it is on the one that is lowest at a charge of −1, by 0.60 eV in PBEsol. Its other charges were started only there, and on another site its levels may differ.", "As the Fermi level rises through the gap, the defect's charge goes from 0 to −1, then −2, then −3. (0/−1) lies 0.42 eV above the valence-band top and 4.89 eV below the conduction-band bottom. (−1/−2) lies 1.89 eV above the valence-band top and 3.42 eV below the conduction-band bottom. (−2/−3) lies 4.77 eV above the valence-band top and 0.54 eV below the conduction-band bottom. No positive state was found to be stable in the gap.", "Counting from the valence-band top, the study from r²SCAN's energies, in the same gap, has (0/−1) at 1.00 eV; (−1/−2) at 2.63 eV; (−2/−3) at 4.58 eV.", "At a charge of −1, it has 6 O at 1.88 to 2.08 Å, where Si had 6 O at 1.83 to 1.86 Å. At a charge of −2, with three unpaired electrons and 90% of the atoms' spin on one Co, it has 6 O at 2.07 to 2.11 Å and 1 Si at 2.44 Å, where Si had 6 O at 1.83 to 1.86 Å and 1 Si at 2.38 Å. At a charge of 0, with one unpaired electron and 74% of the atoms' spin on one Co, it has 6 O at 1.84 to 2.05 Å, where Si had 6 O at 1.83 to 1.86 Å. At a charge of −3, with two unpaired electrons and 92% of the atoms' spin on one Co, it has 6 O at 2.10 to 2.18 Å and 1 Si at 2.48 Å, where Si had 6 O at 1.83 to 1.86 Å and 1 Si at 2.38 Å.", "In the study in r²SCAN, the last electron at a charge of −3 is bound hardly more deeply, if at all, than one that traps itself in the perfect crystal, which gains 1.12 eV with its self-interaction avoided. So it may belong or pass to the host, and that charge may not be stable. HSE06 often makes so wide a gap too narrow, by a few tenths of an eV or, in the widest, by over 2 eV, so levels may lie further from one edge or both than is given, and one just inside the true gap may be missed.", "The remaining notes are on the crystal's structure and ground state.", "The crystal lies 256 meV per atom above another structure of this formula, one from the Materials Project in space group C2/c."]}, "run_times": {"this_property": ["Our DFT code, r²SCAN single point (15 atoms, 4×4×4 k-mesh): 9 s on 4 vCPUs (AMD EPYC).", "Our DFT code, HSE06 single point with band energies (15 atoms, 36 k-points, bands at 1 k-point): 25 s on 16 vCPUs (AMD EPYC).", "Our DFT code, r²SCAN single point with band energies (15 atoms, 128 k-points, bands at 4 k-points): 8 s on 4 vCPUs (AMD EPYC).", "Our DFT code, r²SCAN DFPT Γ-point phonons, permittivity and Born charges with their ground state (15 atoms, 4×4×4 k-mesh, further k-points of its own for the field's response): 27 s on 16 vCPUs (AMD EPYC).", "pydefect, finite-size charge corrections, 42 runs: 2 to 4 s each on 4 vCPUs, summing to 2.0 min.", "Its runs, timed or not, include those on the perfect crystal, and the semilocal search for the defect's structures."]}}